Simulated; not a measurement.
{"formula": "Ti5Mn4Pd", "space_group": "P4/mmm", "property": "magnetic ground state among collinear orders", "method": {"name": "r²SCAN", "program": "dft", "known_error": "On metals of V to Ni other than oxides and halides in our tests, it told rightly whether a magnet has a net moment or is an antiferromagnet in 82 of 96, made strong magnets' net moments 14% too large on average, and gave moments to 13 of 22 that have no magnetic order. Its competing phases and elements may have used any of our builds. Put on one zero, their energies agreed within 0.13 meV per atom in nine of ten, but about one magnetic run in fifty ended in another state."}, "notes": ["The moments are spins alone, and a site's is that within a sphere whose radius is about 0.4 of its atom's shortest bond.", "A label such as Ti1 counts that element's sites, in the structure's order.", "Plain r²SCAN's moments in the antiferromagnetic metals that we tested were about right where the measured ones are large, but 1 to 2 μB too high where those are about 2 μB or less. Plain r²SCAN also gives moments, small or large, to many metals that have no magnetic order."], "caution": "Some of these results are doubtful; see the notes after them.", "structure": {"cell": {"a": 3.016, "c": 15.242}, "sites": [["Ti", "1a", 0, 0, 0], ["Ti", "2g", 0, 0, 0.2014], ["Ti", "2g", 0, 0, 0.3876], ["Mn", "2h", 0.5, 0.5, 0.0983], ["Mn", "2h", 0.5, 0.5, 0.2996], ["Pd", "1d", 0.5, 0.5, 0.5]], "relaxed_in": "r²SCAN", "starting_structure": "a calculated one from the Open Quantum Materials Database"}, "values": {"magnetic_order": "antiferromagnetic", "kind_of_order_is_decided_in_this_method": false, "net_moment_μB_per_formula_unit": 0.0, "site_moments_μB": {"Ti1": [0.85, -0.85], "Ti2": [0.55, -0.55], "Ti3": [0.17, -0.17], "Mn1": [2.17, -2.17], "Mn2": [0.39, -0.39]}, "list_of_orders": [{"order": "the ground state's order (spins opposed in all of the Mn1–Ti1 pairs at 2.61 Å, none of the Mn1–Mn1 pairs at 3.00 Å, none at 3.02 Å and all at 12.25 Å)", "energy_meV_per_magnetic_atom": -1.6}, {"order": "spins opposed in all of the Mn1–Ti1 pairs at 2.61 Å, none of the Mn1–Mn1 pairs at 3.00 Å, none at 3.02 Å and none at 12.25 Å", "energy_meV_per_magnetic_atom": 0}, {"order": "spins opposed in all of the Mn1–Mn1 pairs at 3.00 Å, none at 3.02 Å and all at 12.25 Å (no moment on Ti)", "energy_meV_per_magnetic_atom": 97}]}, "ground_state": {"method": "r²SCAN", "program": "dft", "energy_above_hull_meV_per_atom": 0}, "notes_on_the_results": {"notes": ["By their coarse meshes of k-points, the list's energies can be several meV off.", "The magnetic order is undecided, since the lowest states are too close to rank with confidence. One of them has a net moment of 1.8 μB per formula unit, and the values are for another. Spins are parallel out to 12.07 Å, and opposed in all of the Mn1–Mn1 pairs at 12.25 Å and in none at 12.44 Å. That leaves out the Mn atoms with smaller moments. The spins form (001) layers 3.0 to 12.2 Å apart, two up and two down.", "This is the lowest state found from 38 collinear starts. The list's distances and energies, per magnetic atom, are from rougher runs with fewer k-points, on the structure relaxed from parallel spins. With the full k-points, and relaxed only where that promised a gain, this state lies 1.5 meV per magnetic atom below the state that parallel spins led to. Relaxing this order promised next to no gain, so its structure is the one to which the parallel start relaxed. Some spins of a parallel start turned over by themselves, so there is no relaxed parallel state to compare with. The list leaves out further states, from +179 up. The atoms that count as magnetic here are half of the Mn."]}}